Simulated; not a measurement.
{"formula": "TaCrSi", "space_group": "Pnma", "property": "magnetocrystalline anisotropy and orbital moments", "method": {"name": "r²SCAN with spin–orbit coupling, in the projected form, by second variation, summed by tetrahedra, without the spins' canting", "program": "dft", "known_error": "On 20 ferromagnetic metals in our tests, given their measured structures and orders, it had the measured easy direction for 16 and the anisotropy constant within a factor of two for 10, but another order can reverse its sign. r²SCAN has no unique form for spins that can tilt. On 60 random magnets with small cells, in the DFT code but with smearing, older PAW data and coarser k-meshes, the spin–orbit part in its multicollinear form, which we trust less, differed from the projected form's by a median of 21%, and had the other sign for 6."}, "notes": ["In the calculated order, spins are opposed in all of the Cr–Cr pairs at 2.65 Å and in none at 3.68 Å. The real crystal's pattern can be another.", "With so heavy an element, second variation can be a third off a self-consistent result.", "The anisotropy is for 0 K, and includes the dipolar energy. We haven't tested the orbital moments against measurements.", "The remaining notes are on the crystal's structure and ground state.", "r²SCAN can give a metal moments that are too large, or that the real one lacks, and can choose the wrong order."], "structure": {"cell": {"a": 6.246, "b": 3.675, "c": 7.53}, "sites": [["Ta", "4c", 0.0343, 0.25, 0.1731], ["Cr", "4c", 0.1383, 0.25, 0.5549], ["Si", "4c", 0.2597, 0.25, 0.8639]], "relaxed_in": "r²SCAN", "starting_structure": "a calculated one from the Alexandria database"}, "values": {"anisotropy_constant_MJ_per_m3": 1.62, "anisotropy_energy_meV_per_magnetic_atom": 0.44, "easy_axis": "c", "hard_axis": "b", "direction_is_clear_of_the_k_point_error": true, "orbital_moments_μB": {"spins along c": {"Ta": -0.008, "Cr": 0.003}, "spins along a": {"Ta": -0.001, "Cr": 0.001}}}, "ground_state": {"method": "r²SCAN", "program": "dft", "energy_above_hull_meV_per_atom": 0, "magnetic_order": "antiferromagnetic"}, "notes_on_the_results": {"notes": ["Spin–orbit coupling is added to the collinear state by second variation. In r²SCAN the spin moments within atomic spheres are Ta ±0.15, Cr ±2.25 μB.", "The easiest direction is c. Spins along a cost 0.44 meV per magnetic atom more, and along b, the hardest, 0.99. The barrier between the first two is K = 1.62 MJ/m³, to within about 0.09 from the k-points and how they are summed.", "In meV per magnetic atom, the energy along a less that along c is made of +0.41 from spin–orbit coupling in second variation with smearing, +0.01 from removing the smearing and +0.01 from the dipolar fields between the atoms (without a sample's shape). Half the change in each element's spin–orbit energy is Ta +0.36, Cr +0.03, Si −0.01. That splits what two elements cause together equally between them, and would add up to the first part if second order were exact.", "Orbital moments are means over a site's atoms, projected on orthogonalised (Löwdin) atomic orbitals, in second variation, and positive where parallel to the atom's spin.", "The dipolar part is summed over the spin density of the run without spin–orbit coupling. It leaves out each atom's field on itself, taking an atom to be all the points that lie nearest to it.", "In its projected form, r²SCAN sees the spin density only along the direction that is being tested, so a tilt of the spins away from that direction has no exchange field. Symmetry lets the spins cant when they lie along some of these directions. The projected form leaves out the energy of that canting, which can exceed the whole anisotropy, and reverse its sign.", "The finest k-mesh has 6,750 points. The directions' energies are summed on it by tetrahedra, which have no smearing but converge more slowly with the k-mesh. The density, the spin and orbital moments and the elements' shares have a Gaussian smearing of 0.1 eV. The PAW data and the cutoff, of 528 eV, are the defaults of the DFT code."]}, "run_times": {"this_property": ["r²SCAN single point (12 atoms, 250 k-points, spin-polarised): 35 s on 8 vCPUs (Intel Xeon).", "NumPy and SciPy, dipolar sum over the spin density: 4 s on 8 vCPUs (Intel Xeon).", "r²SCAN single point with force-theorem magnetic anisotropy, continued from the converged state, 2 runs (12 atoms, 250 k-points, spin-polarised): 6.3 min (2,000-point k-mesh for the non-self-consistent bands) and 12 min (6,750-point k-mesh for the non-self-consistent bands) on 8 vCPUs (Intel Xeon).", "Together these used 2.5 vCPU-hours."]}}